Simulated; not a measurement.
{"formula": "MgGa2TeSe3", "space_group": "P1", "property": "dielectric response", "method": {"name": "r²SCAN perturbation theory for the field, and r²SCAN+rVV10 finite displacements for the vibrations, at 0 K", "program": "dft", "known_error": "In our tests against measurements, in r²SCAN, electronic permittivities of main-group and closed-shell compounds were typically 4% too high (65 crystals), and static ones under 20 were 4% off (85, mostly measured at room temperature)."}, "notes": ["The indices and the reflectance, at normal incidence, hold well below the gap and above the vibrations, and the polarisability is by Clausius and Mossotti's relation. A single permittivity is a mean over directions, and the single index and the reflectance follow from the mean electronic permittivity. The principal indices are listed lowest first, and the birefringence is their spread.", "Tensors have x along a and y in the plane of a and b, and a Born tensor is that of the atom at its site's listed position, with a row for each direction of the field. An element's sites are numbered in the structure's order.", "The listed frequencies are harmonic, at Γ and transverse, with each degenerate set given once. Stability away from Γ wasn't calculated.", "The static permittivity is for a cell that keeps its shape, so it leaves out any part from a piezoelectric strain.", "The values leave out spin–orbit coupling.", "The remaining notes are on the crystal's structure and ground state.", "The gap in r²SCAN+rVV10 is typically 20 to 30% too narrow, by our tests.", "With spin–orbit coupling a gap in r²SCAN+rVV10 is usually too narrow, so it needn't be nearer the real one than the gap without."], "structure": {"cell": {"a": 5.793, "b": 5.902, "c": 6.788, "alpha": 114.2, "beta": 114.46, "gamma": 91.08}, "sites": [["Mg", "1a", 0, 0, 0], ["Ga", "1a", 0.2162, 0.741, 0.4792], ["Ga", "1a", 0.4719, 0.5121, 0.9875], ["Te", "1a", 0.5948, 0.1405, 0.7038], ["Se", "1a", 0.0963, 0.6036, 0.7213], ["Se", "1a", 0.3761, 0.402, 0.2564], ["Se", "1a", 0.8447, 0.8723, 0.2533]], "relaxed_in": "r²SCAN+rVV10", "starting_structure": "a calculated one from the Open Quantum Materials Database"}, "values": {"static_permittivity": 9.21, "electronic_permittivity": 6.39, "ionic_permittivity": 2.82, "refractive_index": 2.53, "principal_refractive_indices": [2.496, 2.511, 2.577], "birefringence": 0.081, "reflectance_below_the_gap": 0.188, "electronic_polarisability_Å3_per_formula_unit": 28.8, "static_permittivity_tensor": [[9.01, -0.14, 0.04], [-0.14, 8.9, 0.11], [0.04, 0.11, 9.72]], "electronic_permittivity_tensor": [[6.29, 0.04, -0.09], [0.04, 6.27, 0.01], [-0.09, 0.01, 6.61]], "born_charges_e": [{"site": "Mg", "mean": 2.04, "tensor": [[2.09, -0.37, 0.01], [0.35, 2.22, -0.04], [0.08, -0.07, 1.81]]}, {"site": "Ga1", "mean": 2.56, "tensor": [[2.43, -0.47, 0.05], [0.48, 2.49, 0], [-0.04, 0.06, 2.74]]}, {"site": "Ga2", "mean": 2.59, "tensor": [[2.5, 0.59, -0.03], [-0.66, 2.46, 0], [-0.02, 0.12, 2.81]]}, {"site": "Te", "mean": -1.41, "tensor": [[-1.15, 0.36, -0.42], [0.23, -1.62, -0.35], [-0.37, -0.34, -1.45]]}, {"site": "Se1", "mean": -1.94, "tensor": [[-1.74, 0.35, 0.41], [0.23, -2.11, 0.65], [0.27, 0.49, -1.96]]}, {"site": "Se2", "mean": -1.9, "tensor": [[-2.03, -0.23, 0.46], [-0.3, -1.73, -0.41], [0.59, -0.44, -1.94]]}, {"site": "Se3", "mean": -1.94, "tensor": [[-2.09, -0.23, -0.49], [-0.33, -1.71, 0.15], [-0.51, 0.18, -2.02]]}], "infrared_active_frequencies_cm-1": [71, 78, 95, 96, 103, 114, 126, 166, 183, 209, 222, 230, 239, 243, 245, 252, 277, 285], "permittivity_that_each_adds": [0.05, 0.12, 0.06, 0.04, 0.06, 0.15, 0.04, 0.01, 0.04, 0.35, 0.25, 0.22, 0.29, 0.18, 0.06, 0.37, 0.32, 0.23], "other_optical_frequencies_cm-1": [], "highest_polar_longitudinal_frequency_cm-1": 307}, "ground_state": {"method": "r²SCAN+rVV10", "program": "dft", "energy_above_hull_meV_per_atom": 23, "magnetic_order": "none"}, "notes_on_the_results": {"notes": ["Of the 2.82 that the ions add to the mean permittivity, 0.37 comes from the vibration at 252 cm⁻¹ (kinetic energy 76% Mg and 11% Se), 0.35 from that at 209 cm⁻¹ (47% Ga and 45% Se) and 0.32 from that at 277 cm⁻¹ (82% Mg and 16% Se). The lowest vibration that adds 0.1 or more is at 78 cm⁻¹ (58% Se, 20% Te and 16% Ga), and adds 0.12. The polar vibrations' mean frequency, weighted by what each adds and taken over inverse squares, is 175 cm⁻¹. That leaves out those under 78 cm⁻¹, which together add only 0.05.", "The lowest optical vibration's kinetic energy is 41% Se, 36% Te and 14% Ga, and the highest one's 78% Mg and 18% Se."]}, "run_times": {"this_property": ["r²SCAN+rVV10 finite-difference Γ-point phonons with their ground state (7 atoms, 100 k-points): 3.7 min on 16 vCPUs (Intel Xeon).", "r²SCAN DFPT permittivity and Born charges with their ground state (7 atoms, 100 k-points, further k-points of its own for the field's response): 68 s on 16 vCPUs (AMD EPYC).", "Together these used 77 vCPU-minutes."]}}